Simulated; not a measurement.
{"material": "amorphous SiO₂/largely crystalline HfO₂ with an oxide layer of 50% Pm and 50% Zr, at 3.6×10¹⁴ cations/cm²", "family": "thinner and thicker dipole layers between amorphous silica and largely crystalline hafnia", "design": {"dopant": "Pm", "codopant": "Zr", "share": 50, "cations": 4}, "added_cations_1e14_per_cm2": {"Pm": 1.81, "Zr": 1.81}, "method": "Learned potentials made this structure. NEP89 quenched the two films, and PET-MAD relaxed them, and then, with every mass set to 25 u, melted the middle of the stack at 5000 K, held it at 3200 K for 4.5 ps, cooled it to 1400 K in 9 ps and then to 100 K, and relaxed it. r²SCAN in our DFT code at 500 eV (PAW, Γ point, dipole correction) then relaxed it for up to 12 steps, towards 0.12 eV/Å. Atoms tagged 0 stayed where the potentials put them, and those tagged 2 moved as one body. The undoped stacks' and crystalline oxides' values were calculated beforehand in our DFT code, with the same PAW files. A threshold shift is the vacuum step of a blank, which is the same stack with a layer of HfO₂, less this stack's. The learned potential is poor for open 4f shells, so it melted La in place of Pm, and only the DFT relaxation tells the two apart. There Pm is trivalent, with its 4f electrons held in the core, so their levels are left out of the gap. The blank's layer has as many cations as this one. What HSE06 adds to the blank is taken from a blank with eight. No cell was tested for whether bonds still join the silica to the hafnia.", "check_against_measurements": "At this dose the method failed its check. With La, Al and Y, mean shifts from the blank were 0.165 V off, where predicting no shift gives 0.166, though the three came out in the measured order. From the stack with no layer, which wasn't the check's zero, they were 0.05 V off. The measured values were interpolated or scaled from other doses, and the other elements and quantities are unchecked at this one. No measured shift was compared for Pm. No measured shift was compared for Zr.", "limits": "There is no silicon channel, gate metal or fixed charge, and the layer was put at the interface by hand. The potentials have no explicit long-range electrostatics. PET-MAD's energies favour large dipoles more than r²SCAN's do, so it probably exaggerates differences between layers. The slab's free faces can set its gap. The melt's height is fixed by an assumed volume for each oxide, which the added thickness mostly repeats.", "note": "This is one small glass. Its step scatters from glass to glass by 0.6 to 1.2 V, depending on the layer, so only the mean of many is a prediction. A state's shares are as our DFT code divides it among the atoms, and another division would give other shares.", "caution": "Some of these results are doubtful; see the notes after them.", "zero_of_the_shifts": "The blank only adds HfO₂ to HfO₂, which should shift nothing, yet its vacuum step lies 0.21 ± 0.05 V from that of the stack with no layer, for an unknown cause. So the zero of these shifts is unsure by about that much, and those from the blank were mostly more negative than the measured ones.", "threshold_shift_of_all_cells_V": {"mean": -0.258, "standard_error": 0.069, "cells": 127, "mean_from_the_stack_with_no_layer": -0.045}, "r2SCAN": {"vacuum_step_hafnia_less_silica_eV": -1.441, "slab_gap_eV": 4.303, "highest_filled_state_shares": {"O": 0.95, "Si": 0.0, "Hf": 0.05, "Pm": 0.0, "Zr": 0.0}, "lowest_empty_state_shares": {"O": 0.47, "Si": 0.02, "Hf": 0.39, "Pm": 0.04, "Zr": 0.08}, "threshold_shift_V": 0.322, "largest_force_left_eV_per_angstrom": 0.15, "dopants": {"Pm": {"effective_coordination_number": 4.9, "oxygen_bond_angstrom": 2.318, "share_of_its_oxygens_on_Si": 0.45, "share_of_its_oxygens_on_Hf": 0.64}, "Zr": {"effective_coordination_number": 5.83, "oxygen_bond_angstrom": 2.119, "share_of_its_oxygens_on_Si": 0.18, "share_of_its_oxygens_on_Hf": 0.91}}, "Si_O_Si_bridges": 42, "oxygens_on_one_Si": 12, "O_O_bonds": 0}, "HSE06_on_that_structure": {"vacuum_step_hafnia_less_silica_eV": -1.54, "slab_gap_eV": 5.394}, "structure_from_the_learned_potentials": {"cell_angstrom": [10.5, 10.5, 28.0], "elements": "O O O O Si O O Si O O O Si O O Si O O Si O O O O O O O O O O Si O Si O Si O O Si O Si O O O O Si O Si O O Si O O Si Si Si O O Si O O O O O Si Si O Si Si O Si Si Si O O O O O O O O O O O Hf Hf O Hf Hf O O O O O O O O O O O O O Hf O Hf O Hf O O O Hf O O O O Hf O O O O O Hf O Hf O Hf Hf Hf Hf Hf Hf Hf Hf O O O Hf Hf O O Hf O O O Hf O Hf Pm O Zr O Pm Zr O O O O O", "tags": "10111101010011110011001101001001100010001001010101010111000000010100100111211111222121211122212122222212121112221111221211211111212212222222111211111111111", "positions_angstrom": [[1.311, 1.871, 10.03], [8.316, 8.392, 5.493], [3.752, 7.349, 14.883], [3.062, 3.196, 11.805], [2.6, 1.859, 11.075], [9.364, 4.076, 15.215], [6.318, 6.711, 5.315], [6.887, 0.875, 12.005], [1.421, 1.264, 5.569], [6.08, 0.321, 10.708], [6.534, 1.057, 5.994], [5.37, 5.598, 6.006], [4.053, 9.377, 10.154], [4.29, 5.374, 9.809], [8.859, 9.121, 11.477], [9.528, 2.787, 12.718], [9.181, 1.003, 5.635], [1.27, 0.757, 8.866], [8.142, 10.378, 12.172], [7.199, 2.443, 11.588], [0.269, 9.429, 5.77], [5.67, 9.144, 5.802], [8.476, 7.68, 12.134], [3.067, 7.543, 8.674], [2.613, 5.385, 7.61], [4.919, 6.803, 12.842], [7.86, 4.992, 8.171], [8.038, 2.604, 7.352], [5.33, 7.423, 14.368], [3.978, 0.631, 5.77], [2.709, 4.539, 6.226], [9.278, 6.205, 10.113], [2.663, 8.612, 9.8], [3.137, 3.019, 6.523], [5.168, 0.045, 8.067], [8.206, 8.943, 8.394], [1.502, 9.724, 9.449], [0.126, 0.5, 6.152], [1.202, 4.577, 5.633], [2.591, 0.856, 7.939], [7.789, 4.913, 11.866], [9.595, 8.329, 7.815], [6.825, 8.054, 6.076], [5.653, 9.022, 14.249], [2.78, 1.459, 6.438], [3.903, 1.46, 10.152], [8.992, 4.563, 5.831], [8.916, 6.16, 11.716], [10.44, 6.802, 5.841], [1.596, 8.616, 16.494], [10.389, 5.257, 6.314], [0.99, 10.17, 12.709], [3.793, 6.082, 8.45], [10.43, 9.503, 11.679], [9.206, 3.654, 10.087], [6.503, 10.294, 14.806], [3.939, 5.173, 5.338], [8.042, 10.459, 7.828], [7.034, 8.044, 7.705], [0.086, 0.824, 7.765], [4.993, 6.322, 7.407], [9.786, 8.22, 6.2], [7.77, 4.099, 6.821], [8.325, 9.018, 9.971], [9.235, 4.966, 9.04], [4.821, 0.197, 9.677], [6.305, 4.276, 6.163], [5.329, 0.082, 6.444], [8.555, 3.414, 11.598], [7.97, 1.132, 6.716], [10.423, 5.112, 7.948], [2.28, 7.793, 11.127], [6.307, 0.878, 13.544], [7.232, 2.033, 17.973], [5.694, 7.083, 22.631], [1.864, 7.124, 18.566], [9.98, 7.252, 14.979], [3.95, 5.276, 17.048], [2.112, 0.664, 12.124], [4.622, 0.177, 18.964], [8.457, 1.832, 20.869], [1.737, 8.829, 22.257], [4.323, 0.08, 21.158], [1.718, 0.023, 18.69], [9.57, 3.582, 21.158], [5.409, 8.9, 18.554], [5.735, 5.327, 20.675], [4.401, 8.543, 16.982], [9.691, 3.403, 18.892], [4.725, 7.03, 19.047], [8.136, 7.078, 22.683], [2.884, 0.08, 22.682], [3.208, 5.33, 20.87], [4.033, 2.465, 16.559], [0.443, 7.082, 22.629], [4.663, 3.425, 19.032], [5.694, 3.579, 22.633], [0.486, 8.828, 20.672], [2.884, 3.579, 22.685], [1.736, 5.329, 22.257], [8.135, 0.079, 22.681], [6.989, 8.829, 22.259], [1.742, 3.721, 18.384], [1.737, 1.828, 22.257], [9.721, 9.235, 16.992], [0.485, 5.33, 20.671], [9.602, 0.319, 18.886], [0.636, 8.85, 18.514], [9.546, 5.391, 17.285], [3.207, 1.831, 20.869], [8.459, 8.829, 20.868], [8.456, 5.331, 20.867], [0.17, 9.041, 15.248], [6.442, 6.658, 15.187], [2.056, 5.807, 13.421], [7.003, 4.883, 17.526], [8.135, 3.581, 22.685], [5.735, 1.822, 20.675], [2.437, 3.622, 16.476], [0.484, 1.821, 20.673], [8.565, 3.589, 17.226], [7.259, 8.977, 17.968], [6.987, 1.828, 22.259], [8.156, 0.211, 17.216], [3.052, 7.131, 16.847], [5.327, 5.175, 18.482], [5.237, 1.779, 17.934], [0.576, 5.494, 18.516], [4.322, 3.581, 21.161], [0.375, 5.417, 14.495], [2.884, 7.079, 22.683], [5.735, 8.828, 20.675], [1.05, 2.032, 16.545], [9.573, 0.081, 21.156], [6.987, 5.33, 22.259], [3.207, 8.83, 20.868], [0.444, 3.582, 22.627], [4.322, 7.082, 21.158], [5.694, 0.081, 22.631], [0.443, 0.08, 22.629], [1.409, 3.566, 14.606], [2.883, 7.399, 12.952], [8.029, 9.818, 15.225], [9.573, 7.08, 21.156], [4.846, 4.548, 11.704], [9.837, 7.204, 19.039], [0.731, 1.701, 18.548], [0.175, 0.318, 13.998], [8.154, 7.116, 16.653], [10.302, 2.352, 14.655], [6.114, 0.446, 16.281], [1.504, 5.598, 16.348], [9.032, 1.757, 16.205], [10.071, 5.677, 12.681], [1.65, 8.94, 13.591]]}, "structure_after_r2SCAN": {"cell_angstrom": [10.5, 10.5, 28.0], "elements": "O O O O Si O O Si O O O Si O O Si O O Si O O O O O O O O O O Si O Si O Si O O Si O Si O O O O Si O Si O O Si O O Si Si Si O O Si O O O O O Si Si O Si Si O Si Si Si O O O O O O O O O O O Hf Hf O Hf Hf O O O O O O O O O O O O O Hf O Hf O Hf O O O Hf O O O O Hf O O O O O Hf O Hf O Hf Hf Hf Hf Hf Hf Hf Hf O O O Hf Hf O O Hf O O O Hf O Hf Pm O Zr O Pm Zr O O O O O", "tags": "10111101010011110011001101001001100010001001010101010111000000010100100111211111222121211122212122222212121112221111221211211111212212222222111211111111111", "positions_angstrom": [[1.331, 1.93, 9.978], [8.316, 8.392, 5.493], [3.65, 7.401, 14.765], [3.148, 3.268, 11.766], [2.621, 1.956, 11.033], [8.857, 3.916, 14.952], [6.318, 6.711, 5.315], [6.775, 0.916, 11.883], [1.421, 1.264, 5.569], [6.072, 0.287, 10.585], [6.534, 1.057, 5.994], [5.37, 5.598, 6.006], [3.976, 9.397, 10.162], [4.31, 5.377, 9.783], [8.766, 9.176, 11.457], [9.368, 2.738, 12.597], [9.181, 1.003, 5.635], [1.27, 0.757, 8.866], [8.033, 10.436, 12.144], [7.051, 2.492, 11.46], [0.269, 9.429, 5.77], [5.67, 9.144, 5.802], [8.364, 7.72, 12.083], [3.08, 7.553, 8.649], [2.613, 5.385, 7.61], [4.765, 6.674, 12.754], [7.86, 4.992, 8.171], [8.038, 2.604, 7.352], [5.196, 7.43, 14.202], [3.978, 0.631, 5.77], [2.709, 4.539, 6.226], [9.228, 6.224, 10.09], [2.615, 8.598, 9.774], [3.137, 3.019, 6.523], [5.168, 0.045, 8.067], [8.206, 8.943, 8.394], [1.466, 9.728, 9.438], [0.126, 0.5, 6.152], [1.202, 4.577, 5.633], [2.591, 0.856, 7.939], [7.575, 4.934, 11.684], [9.595, 8.329, 7.815], [6.825, 8.054, 6.076], [5.533, 9.031, 13.998], [2.78, 1.459, 6.438], [3.903, 1.485, 10.127], [8.992, 4.563, 5.831], [8.739, 6.187, 11.65], [10.44, 6.802, 5.841], [1.246, 8.586, 16.266], [10.389, 5.257, 6.314], [0.92, 10.286, 12.601], [3.793, 6.082, 8.45], [10.336, 9.579, 11.611], [9.174, 3.66, 10.056], [6.232, 10.38, 14.588], [3.939, 5.173, 5.338], [8.042, 10.459, 7.828], [7.034, 8.044, 7.705], [0.086, 0.824, 7.765], [4.993, 6.322, 7.407], [9.786, 8.22, 6.2], [7.77, 4.099, 6.821], [8.26, 9.038, 9.958], [9.235, 4.966, 9.04], [4.762, 0.192, 9.642], [6.305, 4.276, 6.163], [5.329, 0.082, 6.444], [8.431, 3.435, 11.509], [7.97, 1.132, 6.716], [10.423, 5.112, 7.948], [2.164, 7.758, 11.06], [6.04, 0.961, 13.345], [6.879, 2.259, 17.521], [5.277, 7.256, 22.262], [1.536, 7.237, 18.405], [9.517, 7.447, 14.757], [3.744, 5.392, 16.705], [2.065, 0.773, 12.075], [4.251, 0.364, 18.634], [8.04, 2.005, 20.5], [1.32, 9.002, 21.888], [3.906, 0.253, 20.789], [1.263, 0.189, 18.33], [9.153, 3.755, 20.789], [5.039, 9.111, 18.18], [5.318, 5.499, 20.306], [3.882, 8.904, 16.708], [9.333, 3.73, 18.565], [4.301, 7.208, 18.595], [7.719, 7.251, 22.314], [2.467, 0.252, 22.313], [2.791, 5.503, 20.501], [3.882, 2.684, 16.142], [0.026, 7.254, 22.26], [4.322, 3.61, 18.662], [5.277, 3.752, 22.264], [0.069, 9.001, 20.303], [2.468, 3.752, 22.316], [1.319, 5.502, 21.888], [7.718, 0.252, 22.313], [6.572, 9.001, 21.89], [1.372, 3.794, 18.052], [1.32, 2.0, 21.889], [9.421, 9.376, 16.728], [0.068, 5.503, 20.302], [9.145, 0.416, 18.65], [0.33, 8.951, 18.22], [9.381, 5.52, 16.664], [2.79, 2.004, 20.5], [8.042, 9.002, 20.499], [8.039, 5.504, 20.498], [-0.1, 9.14, 15.009], [6.305, 6.765, 15.103], [1.513, 6.173, 13.61], [6.834, 5.215, 17.39], [7.718, 3.754, 22.316], [5.318, 1.994, 20.306], [2.229, 3.773, 16.204], [0.067, 1.994, 20.304], [8.203, 3.78, 16.92], [6.925, 9.104, 17.674], [6.57, 2.001, 21.89], [7.852, 0.342, 16.994], [2.816, 7.256, 16.714], [5.06, 5.351, 18.171], [4.899, 1.948, 17.597], [0.261, 5.6, 18.161], [3.905, 3.754, 20.793], [-0.144, 5.544, 14.592], [2.468, 7.252, 22.314], [5.318, 9.0, 20.306], [1.099, 2.038, 16.192], [9.156, 0.253, 20.787], [6.57, 5.502, 21.891], [2.79, 9.002, 20.499], [0.027, 3.754, 22.258], [3.905, 7.254, 20.79], [5.278, 0.254, 22.262], [0.026, 0.253, 22.26], [1.03, 3.798, 14.465], [2.652, 7.421, 12.93], [7.81, 10.123, 14.994], [9.156, 7.253, 20.787], [4.985, 4.581, 11.616], [9.425, 7.284, 18.615], [0.254, 1.842, 18.072], [0.026, 0.425, 13.839], [7.957, 7.324, 16.546], [10.139, 2.39, 14.54], [5.767, 0.481, 16.058], [1.288, 5.743, 16.248], [9.17, 1.851, 16.416], [9.74, 5.563, 12.688], [1.552, 9.065, 13.492]]}, "notes_on_the_results": {"known_limit": "Where our DFT code holds a lanthanide's 4f shell in the core, it uses pslibrary's PAW files with an added f projector. That projector was set by agreement with VASP, so a repeat in VASP isn't wholly independent. "}, "run_times": ["melt and quench of 2 cells with the learned potential PET-MAD, 64 runs (155 atoms): 2,363 to 4,359 s each on 4 vCPUs (AMD EPYC, Intel Xeon).", "r²SCAN relaxation in our DFT code, 127 runs (155 atoms): 109 to 729 s each on 16 vCPUs (AMD EPYC, Intel Xeon).", "HSE06 single point in our DFT code, 4 runs (155 atoms): 402 to 594 s each on 16 vCPUs (AMD EPYC)."]}